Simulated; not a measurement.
{"formula": "Ta4Nb3W2", "space_group": "C2/m", "property": "relaxed structure and formation energy", "method": {"name": "r²SCAN", "program": "dft", "known_error": "On alloys and other crystals with few anions or none in our tests, it missed measured formation enthalpies by 0.05 eV per atom and volumes by 1.5% on average. Its competing phases and elements may have used any of our builds. Put on one zero, their energies agreed within 0.13 meV per atom in nine of ten, but about one magnetic run in fifty ended in another state."}, "notes": ["A learned potential took the relaxation's first steps, and DFT finished it. No distortion of lower symmetry was looked for, except any that an order of spins or orbitals brings, so the crystal may be unstable against one.", "The values with spin–orbit coupling rest on a further run, with no atom moved. All the others leave it out.", "The hull is built from a list of measured and predicted phases of these elements, in the same method. Most of those were relaxed by a learned potential and then loosely by DFT, which in a few left the potential's cell as it was.", "In our tests the cohesive energies of 22 transition metals missed by 0.4 eV per atom on average, and a compound carries its elements' errors in proportion.", "The states at the Fermi level are averaged over about 0.1 eV.", "A label such as Ta1 counts that element's sites, in the structure's order.", "The formation energy is relative to bcc Ta, bcc Nb and bcc W.", "Our list of phases has no other structure of this formula, so none was compared."], "structure": {"cell": {"a": 13.965, "b": 3.252, "c": 7.307, "beta": 108.63}, "sites": [["Ta", "4i", 0.2212, 0, 0.3258], ["Ta", "4i", 0.444, 0, 0.6646], ["Nb", "2a", 0, 0, 0], ["Nb", "4i", 0.1124, 0, 0.6744], ["W", "4i", 0.3315, 0, 0.0011]], "relaxed_in": "r²SCAN", "before_relaxation": {"source": "a calculated one from the Alexandria database", "space_group": "C2/m", "cell": {"a": 14.026, "b": 3.269, "c": 7.321, "beta": 108.5}, "sites": [["Ta", "4i", 0.2212, 0, 0.3265], ["Ta", "4i", 0.444, 0, 0.6651], ["Nb", "2a", 0, 0, 0], ["Nb", "4i", 0.1125, 0, 0.6737], ["W", "4i", 0.3317, 0, 0.0006]]}}, "values": {"formation_energy_eV_per_atom": -0.016, "energy_above_hull_meV_per_atom": 37, "cohesive_energy_eV_per_atom": 7.47, "band_gap_eV": 0.0, "states_at_fermi_level_per_eV_per_atom": 1.04, "unenhanced_sommerfeld_coefficient_mJ_per_K2_per_mol_of_atoms": 2.46, "density_g_per_cm3": 14.47, "volume_Å3_per_atom": 17.47, "magnetic_order": "none", "formation_energy_with_spin_orbit_eV_per_atom": -0.012, "band_gap_with_spin_orbit_eV": 0.0, "states_at_fermi_level_with_spin_orbit_per_eV_per_atom": 1.07, "dimensions_of_bonding": 3, "is_polar": false, "nearest_neighbours_Å": {"Nb–W": 2.77, "Ta–W": 2.79, "Ta–Nb": 2.84}, "neighbours": {"Ta1": "3 W (2 at 2.79 and 1 at 3.22 Å), 4 Nb (2 at 2.84, 1 at 3.24 and 1 at 3.36 Å) and 7 Ta at 2.84 to 3.30 Å", "Ta2": "6 Nb (4 at 2.84 and 2 at 2.86 Å), 6 Ta (2 at 2.84 and 4 at 3.25 to 3.30 Å) and 2 W at 3.30 and 3.31 Å", "Nb1": "6 Ta (4 at 2.84 and 2 at 3.24 Å), 4 W at 2.86 Å and 4 Nb (2 at 3.24 and 2 at 3.25 Å)", "Nb2": "3 W (2 at 2.77 and 1 at 3.22 Å), 7 Ta (4 at 2.84, 2 at 2.86 and 1 at 3.36 Å) and 4 Nb (1 at 3.24, 2 at 3.25 and 1 at 3.35 Å)", "W": "5 Nb (2 at 2.77, 2 at 2.86 and 1 at 3.22 Å), 5 Ta (2 at 2.79 and 3 at 3.22 to 3.31 Å) and 4 W (2 at 2.79 and 2 at 3.25 Å)"}, "lowest_mixture_of_other_formulas": [{"formula": "Ta2W", "space_group": "I4/mmm", "share_of_atoms": 0.667, "formation_energy_eV_per_atom": -0.079, "structure_is_from": "Alexandria"}, {"formula": "Nb", "share_of_atoms": 0.333}], "energy_above_that_mixture_meV_per_atom": 37}, "notes_on_the_results": {"notes": ["No lower state came from starting with parallel or opposed spins."]}, "run_times": {"relaxation_and_ground_state": ["The learned potential PET-MAD, first guess at the structure, which DFT may not use (9 atoms): 15 s on 4 vCPUs (AMD EPYC).", "r²SCAN single point, 4 runs (9 atoms): from 13 s (225 k-points, light settings) to 15 s (270 k-points, light settings) on 4 vCPUs (AMD EPYC), summing to 56 s.", "r²SCAN single point, 18 runs: from 8 s (9 atoms, 225 k-points, spin-polarised, light settings) to 25 s (18 atoms, 120 k-points, spin-polarised, light settings) on 16 vCPUs (AMD EPYC), summing to 3.5 min.", "r²SCAN relaxation, 2 runs (9 atoms): 10 s (240 k-points, 6 steps) and 21 s (525 k-points, 5 steps) on 16 vCPUs (AMD EPYC).", "r²SCAN single point with band energies (9 atoms, 288 k-points, bands at 386 k-points): 14 s on 16 vCPUs (AMD EPYC).", "r²SCAN single point with density of states (9 atoms, 108 k-points, 864-point k-mesh for the density of states): 10 s on 16 vCPUs (AMD EPYC).", "r²SCAN+SOC single point with density of states (9 atoms, 108 k-points, 864-point k-mesh for the density of states): 30 s on 16 vCPUs (AMD EPYC).", "Together these used 83 vCPU-minutes."]}}